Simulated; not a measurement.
{"formula": "Sc2Ir3Si", "space_group": "R-3m", "property": "relaxed structure and formation energy", "method": {"name": "r²SCAN", "program": "dft", "known_error": "On alloys and other crystals with few anions or none in our tests, it missed measured formation enthalpies by 0.05 eV per atom and volumes by 1.5% on average. Its competing phases and elements may have used any of our builds. Put on one zero, their energies agreed within 0.13 meV per atom in nine of ten, but about one magnetic run in fifty ended in another state."}, "notes": ["A learned potential took the relaxation's first steps, and DFT finished it. No distortion of lower symmetry was looked for, except any that an order of spins or orbitals brings, so the crystal may be unstable against one.", "The values with spin–orbit coupling rest on a further run, with no atom moved. All the others leave it out.", "The hull is built from a list of measured and predicted phases of these elements, in the same method. Most of those were relaxed by a learned potential and then loosely by DFT, which in a few left the potential's cell as it was.", "In our tests the cohesive energies of 22 transition metals missed by 0.4 eV per atom on average, and a compound carries its elements' errors in proportion.", "The states at the Fermi level are averaged over about 0.1 eV.", "The formation energy is relative to hcp Sc (ferromagnetic in r²SCAN, unlike the real metal; the moments lower that metal by about 40 meV per Sc atom), fcc Ir and diamond Si."], "structure": {"cell": {"a": 5.395, "c": 11.361}, "sites": [["Sc", "6c", 0, 0, 0.3732], ["Ir", "9d", 0.5, 0, 0.5], ["Si", "3a", 0, 0, 0]], "relaxed_in": "r²SCAN", "before_relaxation": {"source": "a calculated one from the Alexandria database", "space_group": "R-3m", "cell": {"a": 5.418, "c": 11.469}, "sites": [["Sc", "6c", 0, 0, 0.3736], ["Ir", "9d", 0.5, 0, 0.5], ["Si", "3a", 0, 0, 0]]}}, "values": {"formation_energy_eV_per_atom": -1.048, "energy_above_hull_meV_per_atom": 29, "cohesive_energy_eV_per_atom": 6.73, "band_gap_eV": 0.0, "states_at_fermi_level_per_eV_per_atom": 0.55, "unenhanced_sommerfeld_coefficient_mJ_per_K2_per_mol_of_atoms": 1.3, "density_g_per_cm3": 12.08, "volume_Å3_per_atom": 15.91, "magnetic_order": "none", "formation_energy_with_spin_orbit_eV_per_atom": -1.041, "band_gap_with_spin_orbit_eV": 0.0, "states_at_fermi_level_with_spin_orbit_per_eV_per_atom": 0.61, "dimensions_of_bonding": 3, "is_polar": false, "nearest_neighbours_Å": {"Ir–Si": 2.45, "Sc–Ir": 2.82}, "neighbours": {"Sc": "9 Ir (3 at 2.82 and 6 at 3.06 Å), 4 Sc (1 at 2.88 and 3 at 3.24 Å) and 3 Si at 3.15 Å", "Ir": "2 Si at 2.45 Å (180° apart), 4 Ir at 2.70 Å and 6 Sc (2 at 2.82 and 4 at 3.06 Å) [icosahedron]", "Si": "6 Ir at 2.45 Å and 6 Sc at 3.15 Å [icosahedron]"}, "lowest_mixture_of_other_formulas": [{"formula": "Sc3Ir7Si4", "space_group": "C2/m", "share_of_atoms": 0.583, "formation_energy_eV_per_atom": -1.044, "structure_is_by_analogy": true}, {"formula": "ScIr", "space_group": "Pm-3m", "share_of_atoms": 0.417, "formation_energy_eV_per_atom": -1.122, "structure_is_from": "the Materials Project"}], "energy_above_that_mixture_meV_per_atom": 29}, "notes_on_the_results": {"notes": ["Another structure of this formula, one built by analogy with a form of Sc₂Co₃Si, in space group P6_3/mmc, lies 11 meV per atom below the crystal. That structure has a formation energy of −1.059 eV per atom and 15.8 Å³ per atom, and is listed with 12 atoms in its primitive cell. On its own mesh of k-points, that structure's gap is zero in r²SCAN.", "The relaxed crystal is itself among the listed phases, one from Alexandria.", "No lower state came from starting with parallel spins."]}, "run_times": {"relaxation_and_ground_state": ["The learned potential PET-MAD, first guess at the structure, which DFT may not use (6 atoms): 14 s on 4 vCPUs (AMD EPYC).", "r²SCAN single point, 5 runs (6 atoms): from 5 s (7×7×7 k-mesh, light settings) to 10 s (7×7×7 k-mesh, spin-polarised, light settings) on 4 vCPUs, summing to 39 s.", "r²SCAN relaxation (6 atoms, 500 k-points, 5 steps): 13 s on 4 vCPUs (Intel Xeon).", "r²SCAN single point with band energies (6 atoms, 8×8×8 k-mesh, bands at 241 k-points): 12 s on 4 vCPUs (Intel Xeon).", "r²SCAN single point with density of states (6 atoms, 6×6×6 k-mesh, 12×12×12 k-mesh for the density of states): 9 s on 4 vCPUs (Intel Xeon).", "r²SCAN+SOC single point with density of states (6 atoms, 6×6×6 k-mesh, 12×12×12 k-mesh for the density of states): 20 s on 16 vCPUs (Intel Xeon).", "Together these used 11 vCPU-minutes."]}}